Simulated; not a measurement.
{"formula": "C7H9CuIN", "space_group": "C2/c", "property": "electric field gradients and quadrupole couplings", "method": {"name": "r²SCAN+rVV10", "program": "dft", "known_error": "In our tests on 74 crystals, 83 quadrupole couplings of various elements lay typically 10% from the measured ones, and within 25% four times in five, though small ones can be far off."}, "notes": ["The gradients are for atoms at rest. Vzz is the tensor's principal value of largest size. A coupling is the size of eQVzz/h, for the isotope's tabulated quadrupole moment Q (Stone, IAEA, INDC(NDS)-0833, 2021). A site's number counts its element's sites in the structure's order.", "Spin–orbit coupling is left out, which can move the gradients at and beside I. In our tests it moved some heavy elements' by next to nothing, and Bi's in Bi₂Se₃ by over half.", "Our tests had no ²H, and no ¹⁴N in a molecule. Where water or a CH₃, NH₃ or NH₄ group turns, a measured coupling is an average, and can be far smaller.", "The remaining notes are on the crystal's structure and ground state.", "r²SCAN binds monovalent Cu in halides too weakly against divalent Cu and the metal, by 0.3 to 0.5 eV for each Cu atom in our tests against measurement. So it makes the real CuCl, CuBr and CuI unstable, and halides with less Cu too stable.", "r²SCAN+rVV10 puts Cu's and Ag's filled d levels too high, so such a compound's gap is typically 0.6 to 1.1 eV too narrow, and can close."], "caution": "Some of these results are doubtful; see the notes after them.", "values": {"sites": {"N": {"Vzz_1e21_V_per_m2": -6.86, "asymmetry": 0.27, "isotope": "14N", "quadrupole_coupling_size_MHz": 3.39, "highest_NQR_line_MHz": 2.77}, "H1": {"Vzz_1e21_V_per_m2": 2.81, "asymmetry": 0.04, "isotope": "2H", "quadrupole_coupling_size_MHz": 0.194, "highest_NQR_line_MHz": 0.148}, "H2": {"Vzz_1e21_V_per_m2": 2.76, "asymmetry": 0.03, "isotope": "2H", "quadrupole_coupling_size_MHz": 0.191, "highest_NQR_line_MHz": 0.145}, "H3": {"Vzz_1e21_V_per_m2": 2.8, "asymmetry": 0.09, "isotope": "2H", "quadrupole_coupling_size_MHz": 0.193, "highest_NQR_line_MHz": 0.149}, "H4": {"Vzz_1e21_V_per_m2": 2.73, "asymmetry": 0.09, "isotope": "2H", "quadrupole_coupling_size_MHz": 0.189, "highest_NQR_line_MHz": 0.146}, "H5": {"Vzz_1e21_V_per_m2": 2.79, "asymmetry": 0.04, "isotope": "2H", "quadrupole_coupling_size_MHz": 0.193, "highest_NQR_line_MHz": 0.146}, "H6": {"Vzz_1e21_V_per_m2": 2.83, "asymmetry": 0.06, "isotope": "2H", "quadrupole_coupling_size_MHz": 0.196, "highest_NQR_line_MHz": 0.15}, "H7": {"Vzz_1e21_V_per_m2": 2.74, "asymmetry": 0.03, "isotope": "2H", "quadrupole_coupling_size_MHz": 0.189, "highest_NQR_line_MHz": 0.143}, "H8": {"Vzz_1e21_V_per_m2": 2.71, "asymmetry": 0.04, "isotope": "2H", "quadrupole_coupling_size_MHz": 0.187, "highest_NQR_line_MHz": 0.142}, "H9": {"Vzz_1e21_V_per_m2": 2.74, "asymmetry": 0.05, "isotope": "2H", "quadrupole_coupling_size_MHz": 0.189, "highest_NQR_line_MHz": 0.144}, "Cu": {"Vzz_1e21_V_per_m2": -5.94, "asymmetry": 0.3, "Vzz_axis": "towards a neighbouring N", "isotope": "63Cu", "quadrupole_coupling_size_MHz": 31.6, "highest_NQR_line_MHz": 16.0}, "C1": {"Vzz_1e21_V_per_m2": 2.21, "asymmetry": 0.97}, "C2": {"Vzz_1e21_V_per_m2": 2.51, "asymmetry": 0.93}, "C3": {"Vzz_1e21_V_per_m2": 3.05, "asymmetry": 0.26}, "C4": {"Vzz_1e21_V_per_m2": 3.2, "asymmetry": 0.21}, "C5": {"Vzz_1e21_V_per_m2": 0.8, "asymmetry": 0.53}, "C6": {"Vzz_1e21_V_per_m2": 3.09, "asymmetry": 0.19}, "C7": {"Vzz_1e21_V_per_m2": 0.9, "asymmetry": 0.6}, "I": {"Vzz_1e21_V_per_m2": -25.9, "asymmetry": 0.79, "isotope": "127I", "quadrupole_coupling_size_MHz": 431, "highest_NQR_line_MHz": 118}}}, "structure": {"cell": {"a": 13.51, "b": 15.188, "c": 8.094, "beta": 99.2}, "sites": [["N", "8f", 0.098, 0.1901, 0.0574], ["H", "8f", 0.1124, 0.4047, 0.3417], ["H", "8f", 0.0728, 0.3142, 0.5777], ["H", "8f", 0.0959, 0.2488, 0.2868], ["H", "8f", 0.1046, 0.1425, 0.8204], ["H", "8f", 0.0751, 0.4736, 0.1659], ["H", "8f", 0.1549, 0.4196, 0.8922], ["H", "8f", 0.2013, 0.3393, 0.6372], ["H", "8f", 0.2032, 0.4529, 0.2343], ["H", "8f", 0.1618, 0.2284, 0.6002], ["Cu", "8f", 0.0565, 0.0735, 0.1371], ["C", "8f", 0.1052, 0.2609, 0.1581], ["C", "8f", 0.1106, 0.2013, 0.8978], ["C", "8f", 0.1237, 0.3453, 0.1039], ["C", "8f", 0.1311, 0.2827, 0.8317], ["C", "8f", 0.1287, 0.423, 0.2184], ["C", "8f", 0.1377, 0.3551, 0.938], ["C", "8f", 0.1431, 0.2915, 0.652], ["I", "8f", 0.137, 0.0454, 0.4487]], "relaxed_in": "r²SCAN+rVV10", "starting_structure": "a measured one from the Crystallography Open Database"}, "ground_state": {"method": "r²SCAN+rVV10", "program": "dft", "energy_above_hull_meV_per_atom": 143, "magnetic_order": "none"}, "notes_on_the_results": {"notes": ["By Löwdin's projections, Cu's d orbitals hold 9.86 electrons, and dxy + dx²−y² − (dxz + dyz)/2 − dz² is +0.02, with z along the axis of Vzz. These counts move charge from anions to cations, so they compare only between sites with like neighbours, and to about 0.03 electron. A positive imbalance makes Vzz more positive, but uneven p orbitals, which aren't counted, often outweigh it.", "Where the asymmetry is near 1, Vzz's sign and axis say little.", "The remaining notes are on the crystal's structure and ground state.", "Its volume ends 7% smaller than in the measured structure from which it began. The calculation leaves out thermal and zero-point expansion."]}, "run_times": {"this_property": ["r²SCAN+rVV10 single point with electric field gradients (76 atoms, 48 k-points): 32 s on 16 vCPUs (AMD EPYC).", "r²SCAN+rVV10 single point (76 atoms, 48 k-points): 62 s on 16 vCPUs (AMD EPYC).", "Together these used 25 vCPU-minutes."]}}